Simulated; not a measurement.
{"formula": "CaPdGa2Ge", "space_group": "Imm2", "property": "electric field gradients and quadrupole couplings", "method": {"name": "r²SCAN", "program": "our DFT code", "known_error": "In our tests on 74 crystals, 83 quadrupole couplings of various elements lay typically 10% from the measured ones, and within 25% four times in five, though small ones can be far off."}, "notes": ["The gradients are for atoms at rest. Vzz is the tensor's principal value of largest size. A coupling is the size of eQVzz/h, for the isotope's tabulated quadrupole moment Q (Stone, IAEA, INDC(NDS)-0833, 2021). A site's number counts its element's sites in the structure's order.", "The gradient at Pd is what is left of large parts that cancel. In our repeats of gradients over 0.3 × 10²¹ V/m² that passed our other checks, our DFT code's and VASP's sizes differed by over a quarter at 3 of 36 sites of Pd and 12 of 55 of Pt."], "caution": "Some of these results are doubtful; see the notes after them.", "structure": {"cell": {"a": 4.1, "b": 4.235, "c": 10.832}, "sites": [["Ca", "2a", 0, 0, 0], ["Pd", "2b", 0, 0.5, 0.256], ["Ga", "2a", 0, 0, 0.6173], ["Ga", "2b", 0, 0.5, 0.7488], ["Ge", "2a", 0, 0, 0.389]], "relaxed_in": "r²SCAN", "starting_structure": "a calculated one from the Alexandria database"}, "values": {"sites": {"Ca": {"Vzz_1e21_V_per_m2": 0.41, "asymmetry": 0.1, "isotope": "43Ca", "quadrupole_coupling_size_MHz": 0.406, "highest_NQR_line_MHz": 0.087}, "Pd": {"Vzz_1e21_V_per_m2": 2.98, "asymmetry": 0.12, "isotope": "105Pd", "quadrupole_coupling_size_MHz": 47.6, "highest_NQR_line_MHz": 14.2}, "Ga1": {"Vzz_1e21_V_per_m2": 1.58, "asymmetry": 0.47, "Vzz_axis": "along b", "isotope": "69Ga", "quadrupole_coupling_size_MHz": 6.54, "highest_NQR_line_MHz": 3.39}, "Ga2": {"Vzz_1e21_V_per_m2": -2.67, "asymmetry": 0.15, "Vzz_axis": "along c", "isotope": "69Ga", "quadrupole_coupling_size_MHz": 11.0, "highest_NQR_line_MHz": 5.54}, "Ge": {"Vzz_1e21_V_per_m2": -2.33, "asymmetry": 0.87, "isotope": "73Ge", "quadrupole_coupling_size_MHz": 11.0, "highest_NQR_line_MHz": 1.72}}}, "ground_state": {"method": "r²SCAN", "program": "our DFT code", "energy_above_hull_meV_per_atom": 33, "magnetic_order": "none"}, "notes_on_the_results": {"notes": ["By Löwdin's projections, Ga1's p orbital along the axis of Vzz holds 0.78 electrons, and the two across it 0.80 each on average; Ga2's p orbital along the axis of Vzz holds 0.78 electrons, and the two across it 0.72 each on average. These counts move charge from anions to cations, so they compare only between sites with like neighbours, and to about 0.03 electron. In our tests an imbalance of under 0.2 electron followed the gradient poorly.", "At Ca, Pd and Ge, a coarser mesh of k-points may change the gradient by up to a quarter, or by 0.04 × 10²¹ V/m² where it is small.", "Where the asymmetry is near 1, Vzz's sign and axis say little.", "The remaining notes are on the crystal's structure and ground state.", "The crystal lies 33 meV per atom above another structure of this formula, one from OQMD in space group I4mm."]}, "run_times": {"this_property": ["Our DFT code, r²SCAN single point with electric field gradients (5 atoms, 4,000 k-points): 36 s on 16 vCPUs (Intel Xeon).", "Our DFT code, r²SCAN single point with electric field gradients (5 atoms, 1,944 k-points): 56 s on 4 vCPUs (Intel Xeon).", "Our DFT code, r²SCAN single point (5 atoms, 864 k-points): 53 s on 4 vCPUs (Intel Xeon).", "Together these used 17 vCPU-minutes."]}}